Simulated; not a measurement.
{"formula": "Mg4Zn3Ga", "space_group": "R-3m", "property": "relaxed structure and formation energy", "method": {"name": "r²SCAN", "program": "dft", "known_error": "On alloys and other crystals with few anions or none in our tests, it missed measured formation enthalpies by 0.05 eV per atom and volumes by 1.5% on average. Its competing phases and elements may have used any of our builds. Put on one zero, their energies agreed within 0.13 meV per atom in nine of ten, but about one magnetic run in fifty ended in another state."}, "notes": ["A learned potential took the relaxation's first steps, and DFT finished it. No distortion of lower symmetry was looked for, except any that an order of spins or orbitals brings, so the crystal may be unstable against one.", "The hull is built from a list of measured and predicted phases of these elements, in the same method. Most of those were relaxed by a learned potential and then loosely by DFT, which in a few left the potential's cell as it was.", "The states at the Fermi level are averaged over about 0.1 eV.", "A label such as Mg1 counts that element's sites, in the structure's order.", "The formation energy is relative to hcp Mg, hcp Zn and α-Ga.", "Our list of phases has no other structure of this formula, so none was compared."], "values": {"formation_energy_eV_per_atom": -0.08, "energy_above_hull_meV_per_atom": 75, "cohesive_energy_eV_per_atom": 1.84, "band_gap_eV": 0.0, "states_at_fermi_level_per_eV_per_atom": 0.32, "unenhanced_sommerfeld_coefficient_mJ_per_K2_per_mol_of_atoms": 0.75, "density_g_per_cm3": 4.26, "volume_Å3_per_atom": 17.68, "magnetic_order": "none", "dimensions_of_bonding": 3, "is_polar": false, "nearest_neighbours_Å": {"Mg–Zn": 2.8, "Mg–Ga": 2.85}, "neighbours": {"Mg1": "5 Zn (1 at 2.82, 3 at 2.85 and 1 at 2.88 Å), 3 Ga at 2.85 Å and 6 Mg (3 at 3.28 and 3 at 3.30 Å)", "Mg2": "7 Zn (1 at 2.80 and 6 at 2.84 Å), 1 Ga at 2.85 Å and 6 Mg (3 at 3.27 and 3 at 3.28 Å)", "Zn1": "8 Mg (2 at 2.82 and 6 at 2.84 Å) and 6 Zn at 3.27 Å", "Zn2": "8 Mg at 2.80 to 2.88 Å, 3 Zn at 3.27 Å and 3 Ga at 3.30 Å", "Ga": "8 Mg at 2.85 Å and 6 Zn at 3.30 Å"}, "lowest_mixture_of_other_formulas": [{"formula": "MgZn2", "space_group": "P6_3/mmc", "share_of_atoms": 0.562, "formation_energy_eV_per_atom": -0.165, "structure_is_from": "the Materials Project"}, {"formula": "Mg5Ga2", "space_group": "Ibam", "share_of_atoms": 0.438, "formation_energy_eV_per_atom": -0.142, "structure_is_from": "the Materials Project"}], "energy_above_that_mixture_meV_per_atom": 75}, "structure": {"cell": {"a": 4.647, "c": 22.696}, "sites": [["Mg", "6c", 0, 0, 0.1244], ["Mg", "6c", 0, 0, 0.3745], ["Zn", "3a", 0, 0, 0], ["Zn", "6c", 0, 0, 0.2513], ["Ga", "3b", 0, 0, 0.5]], "relaxed_in": "r²SCAN", "before_relaxation": {"source": "a calculated one from the Alexandria database", "space_group": "R-3m", "cell": {"a": 4.714, "c": 22.88}, "sites": [["Mg", "6c", 0, 0, 0.1241], ["Mg", "6c", 0, 0, 0.3745], ["Zn", "3a", 0, 0, 0], ["Zn", "6c", 0, 0, 0.251], ["Ga", "3b", 0, 0, 0.5]]}}, "notes_on_the_results": {"notes": ["No lower state came from starting with parallel spins."]}, "run_times": {"relaxation_and_ground_state": ["The learned potential PET-MAD, first guess at the structure, which DFT may not use (8 atoms): 9 s on 4 vCPUs (Intel Xeon).", "r²SCAN single point, 5 runs (8 atoms): from 9 s (64 k-points, spin-polarised) to 17 s (784 k-points) on 4 vCPUs, summing to 59 s.", "r²SCAN relaxation (8 atoms, 256 k-points, 4 steps): 15 s on 4 vCPUs (AMD EPYC).", "r²SCAN relaxation (8 atoms, 784 k-points, 4 steps): 9 s on 16 vCPUs (AMD EPYC).", "r²SCAN single point with band energies (8 atoms, 338 k-points, bands at 154 k-points): 21 s on 4 vCPUs (AMD EPYC).", "Together these used 9.3 vCPU-minutes."]}}